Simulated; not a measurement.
{"formula": "HgCdS2", "space_group": "R3m", "property": "surface energy and band edges", "of": {"face": "(1 1 -2 0)", "termination": "HgCdS2, with HgCdS2 at 2.08 Å beneath it as cut"}, "method": {"name": "r²SCAN+rVV10 on a slab, with HSE06 for the band edges that are marked so", "program": "dft", "known_error": "In our tests on ten faces, ionisation energies were on average 0.4 eV off in HSE06 and 0.8 in r²SCAN, and up to 1.1 and 1.7 too low (MgO), and seven faces' affinities 0.3 and 0.4 eV off on average, and up to 0.9 and 1.2; the surface energy is untested."}, "notes": ["The cut breaks 4.1 Cd–S (2.53 Å) and 4.1 Hg–S (2.55 Å) bonds per nm², for the two new faces together.", "The slab is bare and stoichiometric. A learned potential (PET-OMat) chose its cut and starting positions, from which r²SCAN+rVV10 relaxed it, with its middle held. A reconstruction may have been missed.", "The values leave out spin–orbit coupling."], "caution": "The crystal's structure or ground state is in some doubt; see the notes after the results.", "values": {"surface_energy_J_per_m2": 0.47, "ionisation_energy_eV": 5.93, "electron_affinity_eV": 5.44, "ionisation_energy_hse06_eV": 6.28, "electron_affinity_hse06_eV": 5.16, "gap_at_face_eV": 0.49, "tensile_surface_stress_averaged_over_directions_N_per_m": 0.2, "outer_atoms_move_out_from_slab_middle_A": {"S": {"least": 0.13, "greatest": 0.23}, "Cd": -0.52, "Hg": -0.51}}, "structure": {"cell": {"a": 4.156, "c": 20.303}, "sites": [["Hg", "3a", 0, 0, 0], ["Cd", "3a", 0, 0, 0.4991], ["S", "3a", 0, 0, 0.1258], ["S", "3a", 0, 0, 0.624]], "relaxed_in": "r²SCAN+rVV10", "starting_structure": "a calculated one from the Alexandria database", "slab": {"atoms": 40, "thickness_A": 20.8, "surface_cell": {"a": 7.18, "b": 7.2, "gamma": 109.5}}}, "ground_state": {"method": "r²SCAN+rVV10", "program": "dft", "energy_above_hull_meV_per_atom": 25, "magnetic_order": "none"}, "notes_on_the_results": {"notes": ["The remaining notes are on the crystal's structure and ground state.", "In r²SCAN+rVV10, a gap as narrow as this crystal's is often half the real one, or less."]}, "run_times": {"this_property": ["The learned potential PET-OMat, first guess at the structure, which DFT may not use (4 atoms): 10 s on 4 vCPUs (AMD EPYC).", "The learned potential PET-OMat, screening and relaxations of candidate slabs, 3 runs (at most 128 atoms): from 28 s (1 face) to 4.4 min (12 faces) on 16 vCPUs, summing to 6.1 min.", "r²SCAN+rVV10 relaxation in a fixed cell, 8 runs (cell with vacuum): from 23 s (28 atoms, 16 k-points, 5 steps) to 57 s (40 atoms, 9 k-points, 5 steps) on 16 vCPUs, summing to 5.8 min.", "r²SCAN+rVV10 single point, 14 runs (cell with vacuum): from 9 s (28 atoms, 8 k-points) to 95 s (56 atoms, 16 k-points) on 16 vCPUs, summing to 7.6 min.", "r²SCAN+rVV10 single point, 4 runs: from 17 s (4 atoms, 272 k-points) to 79 s (28 atoms, 8 k-points, cell with vacuum) on 4 vCPUs (Intel Xeon), summing to 2.5 min.", "r²SCAN+rVV10 single point with band energies, 4 runs (cell with vacuum): from 46 s (40 atoms, 21 k-points, bands at 21 k-points) to 2.0 min (56 atoms, 16 k-points, bands at 20 k-points) on 16 vCPUs (AMD EPYC), summing to 5.0 min.", "r²SCAN+rVV10 single point with band energies (4 atoms, 196 k-points, bands at 1 k-point): 7 s on 4 vCPUs (Intel Xeon).", "HSE06 single point with band energies (4 atoms, 196 k-points, bands at 1 k-point): 23 s on 16 vCPUs (AMD EPYC).", "HSE06 single point, 4 runs (cell with vacuum): from 70 s (40 atoms, 4 k-points) to 2.6 min (28 atoms, 8 k-points) on 16 vCPUs, summing to 6.8 min.", "Together these used 8.6 vCPU-hours.", "These runs were for 4 cuts of its faces together."]}}